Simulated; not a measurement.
{"formula": "InSbSe", "space_group": "Cm", "property": "orbital make-up of the electronic states", "method": {"name": "r²SCAN+rVV10, with Löwdin's projections of the states", "program": "our DFT code", "known_error": "In our tests on 61 crystals, our DFT code and VASP agreed within 0.05 eV on a centre and 1 point on a share nine times in ten, but another choice of orbitals often changes a share by 10 to 60% of itself, and typically moves a centre by 0.1 eV, or by 0.3 for an early metal's d and 0.7 for a metal's p."}, "notes": ["Our DFT code projects the states on free atoms' orbitals, made orthogonal by Löwdin's method, and our own script averages over energy, so counts and shares are approximate.", "A shell's centre is the mean energy of the middle 80% of its filled states, over all its element's atoms, and its marks are the means around their 10% and 90% points. Its count includes its share of the bonds, so a formally empty shell has one too.", "Energies are from the valence-band top, and states are counted down to −17 eV. A shell may have gaps between its marks, so its centre is a mean and needn't be a level. Weight in a distant band can pull a mark far out, and the centre too.", "The shares of the highest filled and the lowest empty state are means over any states that are degenerate with them. Those within 0.3 eV can differ, since a flatter band nearby can outweigh that state.", "The rest of the states lies in shells that aren't named, such as most elements' outer s, or in no orbital, as between the atoms.", "These states are calculated without spin–orbit coupling, which would split In 5p, Sb 5p and Se 4p.", "The remaining notes are on the crystal's structure and ground state.", "The gap in r²SCAN+rVV10 is typically 20 to 30% too narrow, by our tests."], "structure": {"cell": {"a": 15.952, "b": 4.063, "c": 6.801, "beta": 114.14}, "sites": [["In", "2a", 0, 0, 0], ["In", "2a", 0.4903, 0, 0.4518], ["Sb", "2a", 0.1882, 0, 0.2714], ["Sb", "2a", 0.6816, 0, 0.5589], ["Se", "2a", 0.4206, 0, 0.7426], ["Se", "2a", 0.8943, 0, 0.2162]], "relaxed_in": "r²SCAN+rVV10", "starting_structure": "a calculated one from the Alexandria database"}, "values": {"filled_shells": {"In 5s": {"electrons_per_atom": 1.1, "centre_eV": -5.47, "lower_mark_eV": -10.8, "upper_mark_eV": -1.9}, "In 5p": {"electrons_per_atom": 1.6, "centre_eV": null, "lower_mark_eV": null, "upper_mark_eV": -1.2}, "Sb 5s": {"electrons_per_atom": 1.7, "centre_eV": -8.34, "lower_mark_eV": -10.6, "upper_mark_eV": -3.3}, "Sb 5p": {"electrons_per_atom": 3.2, "centre_eV": -1.94, "lower_mark_eV": -5.8, "upper_mark_eV": -0.6}, "Se 4p": {"electrons_per_atom": 4.5, "centre_eV": -2.66, "lower_mark_eV": -5.4, "upper_mark_eV": -1.1}}, "shares_within_0.3_eV_of_the_valence_band_top_percent": {"Sb 5p": 42, "Se 4p": 35, "In 5p": 9, "In 5s": 8, "Sb 5s": 4, "the rest": 2}, "shares_within_0.3_eV_of_the_conduction_band_bottom_percent": {"In 5s": 36, "Se 4p": 26, "Sb 5p": 17, "In 5p": 6, "Sb 5s": 3, "the rest": 11}, "shares_of_the_highest_filled_state_percent": {"Se 4p": 40, "Sb 5p": 39, "In 5s": 8, "In 5p": 7, "Sb 5s": 3, "the rest": 3}, "shares_of_the_lowest_empty_state_percent": {"In 5s": 41, "Se 4p": 27, "Sb 5p": 13, "In 5p": 3, "Sb 5s": 3, "the rest": 12}}, "ground_state": {"method": "r²SCAN+rVV10", "program": "our DFT code", "energy_above_hull_meV_per_atom": 29, "magnetic_order": "none"}, "notes_on_the_results": {"notes": ["Part of In 5p lies far down, among the s bands, which pull its lower mark down to −12.7 eV, and can pull its centre too, which comes out at −4.64 eV, so neither is given as a value."]}, "run_times": {"this_property": ["Our DFT code, r²SCAN+rVV10 single point with density of states (6 atoms, 196 k-points, 1,764-point k-mesh for the density of states): 38 s on 16 vCPUs (AMD EPYC)."]}}